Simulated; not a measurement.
{"formula": "Cr4SnGeC2", "space_group": "P-6m2", "property": "altermagnetism and spin splitting", "method": {"name": "r²SCAN", "program": "dft", "known_error": "Its classing of a given order agreed with a second analysis for all 137 antiferromagnets in our tests, so it is as sure as the calculated order and structure."}, "notes": ["The values leave out spin–orbit coupling.", "The remaining notes are on the crystal's structure and ground state.", "r²SCAN puts the magnetic metals Cr, Fe and Co too low in energy beside many of their compounds, so one that has been made can seem unstable, most of all where that element is among its competing phases. r²SCAN puts grey tin, the reference for Sn, about 0.1 eV per atom too far below white tin, the metal (against the real difference in Mehl et al., arXiv:2010.07168). So a metal's formation energy can be about 0.1 eV too high for each Sn atom, as our fit to measured intermetallics also finds, with a wide scatter. That changes its energy above the hull only where elemental Sn is a competing phase.", "r²SCAN can give a metal moments that are too large, or that the real one lacks, and can choose the wrong order."], "structure": {"cell": {"a": 3.079, "c": 12.501}, "sites": [["Cr", "2g", 0, 0, 0.3424], ["Cr", "2h", "1/3", "2/3", 0.1826], ["Sn", "1a", 0, 0, 0], ["Ge", "1d", "1/3", "2/3", 0.5], ["C", "2i", "2/3", "1/3", 0.262]], "relaxed_in": "r²SCAN", "starting_structure": "a calculated one from the Open Quantum Materials Database"}, "values": {"is_altermagnet": false, "largest_spin_moment_within_a_sphere_μB": 2.15, "best_other_order_less_best_altermagnet_meV_per_magnetic_atom": -15}, "ground_state": {"method": "r²SCAN", "program": "dft", "energy_above_hull_meV_per_atom": 22, "magnetic_order": "antiferromagnetic"}, "notes_on_the_results": {"notes": ["In the calculated order, spins are opposed in all of the Cr1–Cr2 pairs at 2.67 Å and in none of the Cr1–Cr1 pairs at 3.08 Å. An element's sites are numbered as they come in the structure. The real crystal's pattern can be another.", "It isn't an altermagnet, since a translation takes one spin's atoms to the other's, which makes the two spins' bands the same at every k-point. Of the orders that were searched, the best altermagnet lies 15 meV per Cr higher."]}}